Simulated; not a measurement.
{"formula": "Fe2VSn", "space_group": "Fm-3m", "property": "relaxed structure and ground state", "method": {"name": "B3LYP", "program": "dft", "in_general": "The crystal is relaxed with density functional theory in a plane-wave PAW code, using B3LYP, a hybrid functional that was fitted to molecules, with a fifth of exact exchange, with spin. DFT starts from a learned potential's guess (PET-MAD or PET-OMat) where that lies near the starting structure, and from the starting structure too where the guess goes far. A few collinear magnetic orders are tried wherever a moment survives, and the relaxation keeps the starting symmetry unless such an order lowers it. All this is at 0 K, for perfectly ordered crystals, without zero-point energy, spin–orbit coupling, a Hubbard U or long-range dispersion forces. Here r²SCAN relaxes each crystal first and searches its magnetic orders. B3LYP then relaxes it again on a coarser k-mesh, and its energy is corrected to the usual mesh by the change that r²SCAN shows between the two. In HSE06, where we tested it, that leaves an error of about 2 meV per atom in an insulator, and up to 20 in a metal. Where both functionals give a crystal no moments and a gap of over 0.15 eV, and r²SCAN shows that the coarser mesh displaces its structure, that is corrected in the same way.", "caveats": ["In a magnetic alloy or element, B3LYP has several states of the d orbitals, and one of lower symmetry may lie below this one. In our tests in HSE06 one did in four of eight such metals, by 0.04 to 0.21 eV per atom."]}, "notes": ["In a magnetic alloy or element, B3LYP has several states of the d orbitals, and one of lower symmetry may lie below this one. In our tests in HSE06 one did in four of eight such metals, by 0.04 to 0.21 eV per atom.", "B3LYP began from r²SCAN's result, and ran on a coarser k-mesh. Its energy is corrected to the usual mesh by the change that r²SCAN shows between the two, which in a metal leaves it uncertain by 5 to 20 meV per atom."], "values": {"volume_Å3_per_atom": 14.57, "density_g_per_cm3": 8.01, "band_gap_eV": 0.0, "magnetic_order": "antiferromagnetic", "net_spin_moment_μB_per_formula_unit": 0.0, "largest_atomic_spin_moment_μB": 2.58}, "structure": {"cell": {"a": 6.155}, "sites": [["Fe", "8c", 0.25, 0.25, 0.25], ["V", "4a", 0, 0, 0], ["Sn", "4b", 0.5, 0.5, 0.5]], "relaxed_in": "B3LYP", "starting_structure": "a measured one from the Crystallography Open Database", "before_relaxation": {"space_group": "Fm-3m", "cell": {"a": 5.959}, "sites": [["Fe", "8c", 0.25, 0.25, 0.25], ["V", "4a", 0, 0, 0], ["Sn", "4b", 0.5, 0.5, 0.5]]}}, "measured": ["Measured at an unlisted temperature: a = 5.959 Å (Buschow et al., Journal of Magnetism and Magnetic Materials 38, 1, 1983; COD 1523356). The relaxed volume is 10.2% larger."], "notes_on_the_results": {"notes": ["Relaxed Fe₂VSn: space group Fm-3m, 4 atoms in the primitive cell, 14.57 Å³ per atom, 8.01 g/cm³", "Neighbours: Fe has 4 Sn at 2.67 Å, 4 V at 2.67 Å and 6 Fe at 3.08 Å. V has 8 Fe at 2.67 Å and 6 Sn at 3.08 Å. Sn has 8 Fe at 2.67 Å and 6 V at 3.08 Å.", "Formation energy: 0.127 eV per atom, from ferromagnetic bcc Fe (space group Im-3m), bcc V (space group Im-3m) and grey Sn (space group Fd-3m).", "Magnetism: antiferromagnetic, with no net moment. Spins are opposed in 1/3 of the Fe–Fe pairs at 3.08 Å and in 2/3 at 4.35 Å. The spins form alternating (100) layers, 3.1 Å apart. The moments within atomic spheres, whose radii are about 0.4 of each atom's shortest bond and so grow with it, are Fe ±2.58 μB. This order is the lowest that a search in r²SCAN found from nine collinear starts.", "This order strains the crystal by up to 1.0%, which is averaged out in the structure above.", "r²SCAN had relaxed the crystal to 13.75 Å³ per atom.", "Band gap (B3LYP): none, so it is a metal."]}, "run_times": {"this_calculation": ["r²SCAN single point, 2 runs (spin-polarised): 8 s (4 atoms, 6×6×6 k-mesh) and 10 s (8 atoms, 256 k-points, light settings) on 4 vCPUs.", "r²SCAN relaxation (4 atoms, 9×9×9 k-mesh, spin-polarised, 5 steps): 6 s on 4 vCPUs (AMD EPYC).", "r²SCAN relaxation, 3 runs (spin-polarised): from 8 s (4 atoms, 16×16×16 k-mesh, 5 steps) to 10 s (8 atoms, 360 k-points, 5 steps) on 16 vCPUs, summing to 27 s.", "r²SCAN single point, 14 runs: from 4 s (4 atoms, 8×8×8 k-mesh, spin-polarised, light settings) to 29 s (8 atoms, 768 k-points, spin-polarised) on 4 vCPUs, summing to 2.6 min.", "B3LYP single point, 4 runs (spin-polarised): from 2.0 min (4 atoms, 432 k-points) to 6.5 min (8 atoms, 216 k-points) on 16 vCPUs, summing to 15 min.", "B3LYP relaxation, 2 runs (spin-polarised, 4 steps): 3.6 min (4 atoms, 432 k-points) and 8.7 min (8 atoms, 216 k-points) on 16 vCPUs (AMD EPYC).", "Together these used 7.7 vCPU-hours."]}}